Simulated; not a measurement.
{"formula": "Mg2NiSbO6", "space_group": "P2_1/m", "property": "Bader charges", "method": {"name": "r²SCAN+U (U = 2.4 eV on Ni), with Bader's analysis of the density", "program": "our DFT code", "known_error": "In our tests on over 100 crystals, our DFT code's and VASP's mean charges of an element differed by 0.01 e in the median, and by about 0.3 e at most, in perchlorates, where our DFT code's match a calculation with all the electrons."}, "notes": ["Sites are numbered by element in the order of the structure's list, and are given only where an element's atoms differ by 0.05 e or more.", "A Bader charge is not an oxidation state: in a salt it's usually smaller, and in an alloy it also counts how the atoms share the space.", "Our own script averages the atoms' charges, and gives any maximum of the density on a bond between two like atoms of a non-metal or metalloid to those atoms.", "The values leave out spin–orbit coupling.", "The remaining notes are on the crystal's structure and ground state.", "In our tests on oxides, the gap in r²SCAN with a U missed measured ones by 0.5 eV on average, and was about as often too wide as too narrow.", "r²SCAN+U can choose the wrong magnetic order, or give one to a crystal that really has none."], "caution": "The crystal's structure or ground state is in some doubt; see the notes after the results.", "values": {"mean_charges_e": {"Mg": 1.77, "Ni": 1.48, "Sb": 3.05, "O": -1.34}, "charges_of_unlike_sites_e": {"O1": -1.43, "O2": -1.23, "O3": -1.3, "O4": -1.4}, "mean_basin_volumes_Å3": {"Mg": 4.9, "Ni": 7.8, "Sb": 8.7, "O": 12.4}}, "structure": {"cell": {"a": 5.181, "b": 7.408, "c": 5.278, "beta": 94.21}, "sites": [["Mg", "2e", 0.025, 0.25, 0.5732], ["Mg", "2e", 0.5248, 0.25, 0.0314], ["Ni", "2a", 0, 0, 0], ["Sb", "2d", 0.5, 0, 0.5], ["O", "2e", 0.6329, 0.25, 0.4228], ["O", "2e", 0.8868, 0.25, 0.9276], ["O", "4f", 0.1678, 0.0626, 0.3176], ["O", "4f", 0.3342, 0.0696, 0.804]], "relaxed_in": "r²SCAN+U (U = 2.4 eV on Ni)", "starting_structure": "a calculated one from the Alexandria database"}, "ground_state": {"method": "r²SCAN+U", "program": "our DFT code", "energy_above_hull_meV_per_atom": 128, "magnetic_order": "ferromagnetic", "kind_of_order_is_decided_in_this_method": false}, "notes_on_the_results": {"notes": ["The remaining notes are on the crystal's structure and ground state.", "The magnetic order is undecided, since the lowest states are too close to rank with confidence.", "The gap depends on the order: in r²SCAN+U and on the same k-points, another state, with opposed spins and no net moment, has a gap that is 0.07 eV wider."]}, "run_times": {"this_property": ["Our DFT code, r²SCAN+U single point with Bader charges (20 atoms, 192 k-points, spin-polarised): 47 s on 16 vCPUs (AMD EPYC)."]}}